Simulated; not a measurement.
{"formula": "Rb2Au2Sn", "space_group": "C2/c", "property": "Bader charges", "method": {"name": "r²SCAN, with Bader's analysis of the density", "program": "our DFT code", "known_error": "In our tests on over 100 crystals, our DFT code's and VASP's mean charges of an element differed by 0.01 e in the median, and by about 0.3 e at most, in perchlorates, where our DFT code's match a calculation with all the electrons."}, "notes": ["A Bader charge is not an oxidation state: in a salt it's usually smaller, and in an alloy it also counts how the atoms share the space.", "Our own script averages the atoms' charges, and gives any maximum of the density on a bond between two like atoms of a non-metal or metalloid to those atoms.", "Electrons between the atoms, as in an electride, count as an atom's unless the density has a maximum there.", "The values leave out spin–orbit coupling."], "caution": "The crystal's structure or ground state is in some doubt; see the notes after the results.", "values": {"mean_charges_e": {"Rb": 0.74, "Au": -0.8, "Sn": 0.13}, "mean_basin_volumes_Å3": {"Rb": 28.8, "Au": 34.1, "Sn": 33.9}}, "structure": {"cell": {"a": 11.243, "b": 7.143, "c": 8.069, "beta": 99.99}, "sites": [["Rb", "8f", 0.1442, 0.1229, 0.126], ["Au", "8f", 0.1391, 0.3514, 0.4993], ["Sn", "4e", 0, 0.5745, 0.25]], "relaxed_in": "r²SCAN", "starting_structure": "a calculated one from the Alexandria database"}, "ground_state": {"method": "r²SCAN", "program": "our DFT code", "energy_above_hull_meV_per_atom": 76, "magnetic_order": "none"}, "repeats": [{"of": "Bader's analysis", "report": ["The program critic2 divided VASP's r²SCAN density of our DFT code's structure among the atoms by Bader's method.", "Bader charges, in e, as each element's mean: Rb +0.73, Au −0.80 and Sn +0.14."]}], "notes_on_the_results": {"notes": ["The remaining notes are on the crystal's structure and ground state.", "The crystal lies 76 meV per atom above another structure of this formula, one from our own calculations in space group Cc."]}, "run_times": {"this_property": ["Our DFT code, r²SCAN single point with Bader charges (10 atoms, 288 k-points): 19 s on 16 vCPUs (Intel Xeon)."]}}